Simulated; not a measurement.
{"formula": "Y2NiP", "space_group": "P2_1/m", "property": "plasma frequency and Fermi velocity", "method": {"name": "r²SCAN", "program": "The DFT code and BoltzTraP2 26.3.1", "known_error": "In our tests on 28 metals, its plasma frequencies missed the measured ones by 13% in the median and were mostly too high, most of all in the magnets Fe and FeSn, at 1.7 and 2.6 times the measured."}, "notes": ["BoltzTraP2 interpolated the bands from 462 irreducible k-points. The sums over the Fermi surface are at 300 K, without spin–orbit coupling. The plasma frequency is Drude's, unscreened. All electrons are taken to have one mean free path λ, which isn't calculated. Correlations that make electrons heavier are left out.", "These are the figures of the magnetic order that is given, and can change much with that order."], "caution": "Some of these results are doubtful; see the notes after them.", "values": {"plasma_frequency_eV": 0.92, "rms_fermi_velocity_1e5_m_per_s": 1.81, "resistivity_times_mean_free_path_1e-16_ohm_m2": 124, "lowest_plasma_frequency_eV": 0.61, "highest_plasma_frequency_eV": 1.33, "resistivity_times_mean_free_path_along_best_axis_1e-16_ohm_m2": 69.8, "resistivity_times_mean_free_path_along_worst_axis_1e-16_ohm_m2": 214}, "structure": {"cell": {"a": 5.596, "b": 3.904, "c": 7.998, "beta": 111.17}, "sites": [["Y", "2e", 0.2225, 0.25, 0.4147], ["Y", "2e", 0.2263, 0.25, 0.9458], ["Ni", "2e", 0.6136, 0.25, 0.7767], ["P", "2e", 0.6554, 0.25, 0.2917]], "relaxed_in": "r²SCAN", "starting_structure": "a calculated one from the Alexandria database"}, "ground_state": {"method": "r²SCAN", "program": "dft", "energy_above_hull_meV_per_atom": 95, "magnetic_order": "antiferromagnetic"}, "notes_on_the_results": {"notes": ["The plasma frequency is 1.33 eV at 17° from c, 0.64 at 17° from the normal to the bc plane and 0.61 along b, with a root mean square of 0.92. On their own k-mesh, these sums have 0.20 states per eV and atom at the Fermi level.", "The resistivity times λ is 69.8 × 10⁻¹⁶ Ω m² at 15° from c, 193 along b and 214 at 15° from the normal to the bc plane, with a harmonic mean of 124.", "In this method it has few carriers, whose number rests on a slight overlap of the bands, so these figures are only rough.", "The remaining notes are on the crystal's structure and ground state.", "Each spin is spread over several atoms or lies between them. The spin density's absolute value adds up to 0.76 μB per formula unit, and the moments within atomic spheres, without their signs, to 0.23. The state that counts as parallel spins has a net moment of 0.54 μB per formula unit, though part of that state's own spin density is opposed, so that its absolute value adds up to 0.72. DFT often gives a metal weak moments that the real one lacks, so this one's may not be real."]}, "run_times": {"this_property": ["r²SCAN single point with band energies (16 atoms, 280 k-points, bands at 72 k-points, spin-polarised): 4.5 min on 4 vCPUs (Intel Xeon).", "r²SCAN single point with band energies, 4 runs (16 atoms, 280 k-points, spin-polarised): from 66 s (bands at 320 k-points) to 4.0 min (bands at 462 k-points) on 16 vCPUs (Intel Xeon), summing to 10 min.", "BoltzTraP2, band interpolation and Boltzmann transport, 3 runs (16 atoms, 20 bands): from 5 s (72 irreducible k-points) to 12 s (462 irreducible k-points) on 4 vCPUs (AMD EPYC), summing to 23 s.", "Together these used 3.1 vCPU-hours."]}}